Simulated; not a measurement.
{"formula": "BaNiCuSi", "space_group": "P-6m2", "property": "orbital make-up of the electronic states", "method": {"name": "r²SCAN, with Löwdin's projections of the states", "program": "our DFT code", "known_error": "In our tests on 61 crystals, our DFT code and VASP agreed within 0.05 eV on a centre and 1 point on a share nine times in ten, but another choice of orbitals often changes a share by 10 to 60% of itself, and typically moves a centre by 0.1 eV, or by 0.3 for an early metal's d and 0.7 for a metal's p."}, "notes": ["Our DFT code projects the states on free atoms' orbitals, made orthogonal by Löwdin's method, and our own script averages over energy, so counts and shares are approximate.", "A shell's centre is the mean energy of the middle 80% of its filled states, over all its element's atoms, and its marks are the means around their 10% and 90% points. Its count includes its share of the bonds, so a formally empty shell has one too.", "Energies are from the Fermi level, and states are counted down to −12 eV, or −17 for Ba 5p and Si 3p. A shell may have gaps between its marks, so its centre is a mean and needn't be a level. Weight in a distant band can pull a mark far out, and the centre too.", "Densities of states are of both spins, and are converged to about 5%, except beside narrow peaks and in dips. Those at the Fermi level are averaged over about 0.1 eV, so beside a steep edge they take in its tail.", "The rest of the states lies in shells that aren't named, such as most elements' outer s, or in no orbital, as between the atoms. Most metals' empty p shells aren't projected on, so their neighbours' counts and shares take in part of that weight.", "The empty d shell of Ba is projected on for the shares, and not for the counts.", "The d shell of Ba is wide enough to take in part of the neighbours' states, so its weight at the Fermi level can be too high.", "These states are calculated without spin–orbit coupling, which would split Ba 5p."], "structure": {"cell": {"a": 4.097, "c": 11.249}, "sites": [["Ba", "1a", 0, 0, 0], ["Ba", "1d", "1/3", "2/3", 0.5], ["Ni", "2g", 0, 0, 0.2754], ["Cu", "2h", "1/3", "2/3", 0.2187], ["Si", "2i", "2/3", "1/3", 0.2565]], "relaxed_in": "r²SCAN", "starting_structure": "a calculated one from the Open Quantum Materials Database"}, "values": {"filled_shells": {"Ba 5p": {"electrons_per_atom": 6.0, "centre_eV": -14.03, "lower_mark_eV": -14.4, "upper_mark_eV": -13.6}, "Ni 3d": {"electrons_per_atom": 9.0, "centre_eV": -1.79, "lower_mark_eV": -3.4, "upper_mark_eV": -0.9}, "Cu 3d": {"electrons_per_atom": 9.7, "centre_eV": -3.52, "lower_mark_eV": -4.5, "upper_mark_eV": -2.2}, "Si 3p": {"electrons_per_atom": 3.7, "centre_eV": -3.17, "lower_mark_eV": -5.6, "upper_mark_eV": -0.6}}, "states_at_the_fermi_level_per_eV_per_atom": 0.54, "mean_states_per_eV_per_atom_in_ranges_from_the_fermi_level": {"−1.5 to 0 eV": 0.88, "−0.3 to 0 eV": 0.55, "0 to 0.3 eV": 0.54, "0 to 1.5 eV": 0.56}, "shares_at_the_fermi_level_percent": {"Ni 3d": 32, "Ba 5d": 26, "Si 3p": 22, "Cu 3d": 6, "the rest": 13}, "states_at_the_fermi_level_per_eV_per_atom_of_its_element": {"Ba 5d": 0.57, "Ni 3d": 0.71, "Cu 3d": 0.13, "Si 3p": 0.49}}, "ground_state": {"method": "r²SCAN", "program": "our DFT code", "energy_above_hull_meV_per_atom": 38, "magnetic_order": "none"}, "notes_on_the_results": {"notes": ["Within 1.5 eV of the Fermi level the density of states, per eV and atom and averaged over about 0.1 eV, is highest (3.42) at the lower end of that range. Within 1.5 eV of the Fermi level it is lowest (0.47) at +0.40 eV."]}, "run_times": {"this_property": ["Our DFT code, r²SCAN single point with density of states, 2 runs (8 atoms, 400 k-points, 2,166-point k-mesh for the density of states): 2.2 to 2.4 min each on 4 vCPUs (Intel Xeon).", "Of these, the runs added for the analysis of the shells (methods run: r²SCAN) used 9.0 vCPU-minutes.", "Of these, the runs added for the analysis of the Fermi level (methods run: r²SCAN) used 9.7 vCPU-minutes.", "A calculation may also rest on runs that weren't added for it."]}}